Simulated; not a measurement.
{"material": "amorphous SiO₂/largely crystalline HfO₂ with an oxide layer of 75% Sr and 25% Nb", "family": "dipole layers between amorphous silica and largely crystalline hafnia", "design": {"dopant": "Nb", "codopant": "Sr", "share": 75}, "added_cations_1e14_per_cm2": {"Nb": 1.81, "Sr": 5.44}, "method": "Learned potentials made this structure. NEP89 quenched the two films, and PET-MAD relaxed them, and then, with every mass set to 25 u, melted the middle of the stack at 5000 K, held it at 3200 K for 4.5 ps, cooled it to 1400 K in 9 ps and then to 100 K, and relaxed it. r²SCAN at 500 eV (PAW, Γ point, dipole correction) then relaxed it for up to 12 steps, towards 0.12 eV/Å. Atoms tagged 0 stayed where the potentials put them, and those tagged 2 moved as one body. The undoped stacks' and crystalline oxides' values were calculated beforehand in the DFT code, with the same PAW files. A threshold shift is the vacuum step of a blank, which is the same stack with a layer of HfO₂, less this stack's.", "check_against_measurements": "This method missed its check: for six elements, differences between mean shifts were 0.32 V off, where 0.25 was allowed and predicting no change gives 0.44. That supports a large change's direction, and not its size. The other quantities are unchecked. No measured shift was compared for Nb. Measured with Sr alone, in other stacks: the most negative of five caps of unknown dose (Kirsch et al., Applied Physics Letters, 2008), whose shifts were 0.25 to 0.6 V in size (Sivasubramani et al., VLSI Symposium 2007).", "limits": "There is no silicon channel, gate metal or fixed charge, and the layer was put at the interface by hand. The potentials have no explicit long-range electrostatics. PET-MAD's energies favour large dipoles more than r²SCAN's do, so it probably exaggerates differences between layers. The slab's free faces can set its gap. The melt's height is fixed by an assumed volume for each oxide, which the added thickness mostly repeats.", "note": "This is one small glass. Its step scatters from glass to glass by 0.6 to 1.2 V, depending on the layer, so only the mean of many is a prediction. A state's shares are as the DFT code divides it among the atoms, and another division would give other shares.", "zero_of_the_shifts": "The blank only adds HfO₂ to HfO₂, which should shift nothing, yet its vacuum step lies 0.26 ± 0.05 V from that of the stack with no layer, for an unknown cause. So the zero of these shifts is unsure by about that much, and those from the blank were mostly more negative than the measured ones.", "threshold_shift_of_all_cells_V": {"mean": -0.974, "standard_error": 0.083, "cells": 128, "mean_from_the_stack_with_no_layer": -0.709}, "r2SCAN": {"vacuum_step_hafnia_less_silica_eV": 0.001, "slab_gap_eV": 3.56, "highest_filled_state_shares": {"Si": 0.0, "O": 0.93, "Hf": 0.05, "Nb": 0.0, "Sr": 0.02}, "lowest_empty_state_shares": {"Si": 0.01, "O": 0.32, "Hf": 0.02, "Nb": 0.64, "Sr": 0.01}, "threshold_shift_V": -0.852, "largest_force_left_eV_per_angstrom": 0.07, "dopants": {"Nb": {"effective_coordination_number": 4.92, "oxygen_bond_angstrom": 1.938, "share_of_its_oxygens_on_Si": 0.22, "share_of_its_oxygens_on_Hf": 0.44}, "Sr": {"effective_coordination_number": 5.08, "oxygen_bond_angstrom": 2.536, "share_of_its_oxygens_on_Si": 0.41, "share_of_its_oxygens_on_Hf": 0.63}}, "Si_O_Si_bridges": 44, "oxygens_on_one_Si": 8, "O_O_bonds": 0}, "structure_from_the_learned_potentials": {"cell_angstrom": [10.5, 10.5, 29.0], "elements": "Si O Si O O O O O O Si O O O O Si Si O Si O Si O O O O Si O Si Si O O Si O O Si Si Si O O O Si O Si O O O Si Si Si Si O O O O O O O O O O O Si Si O O Si O O Si O O O O O O O Hf Hf O O Hf O O O Hf O O Hf O Hf O O Hf O Hf O O Hf Hf O O Hf O O Hf O O O O Hf Hf Hf O O O O O Hf O Hf O O O O O O O O Hf Hf O O O Hf Hf Hf O O O O O O Hf Hf O O Nb O O O Sr O Sr Sr O Sr O O Nb Sr O O O Sr", "tags": "0001010000110101000111100111100111110110010100100001100100011101111000111121211111212121212121111122121121212222111221222221121112212212122212221111111111111111111", "positions_angstrom": [[9.522, 5.212, 6.276], [1.116, 10.161, 7.487], [8.882, 2.516, 6.269], [0.743, 8.669, 9.982], [2.77, 6.05, 5.444], [8.914, 4.154, 10.08], [8.828, 3.955, 5.492], [6.67, 3.954, 8.842], [2.35, 8.626, 5.562], [1.227, 9.735, 5.897], [6.637, 0.487, 18.402], [9.605, 5.437, 12.25], [7.623, 1.512, 6.002], [4.475, 8.348, 9.873], [9.323, 7.994, 6.216], [2.648, 5.16, 8.916], [2.025, 3.406, 5.181], [4.542, 7.228, 8.727], [2.175, 1.933, 7.232], [3.761, 1.212, 10.546], [7.46, 1.63, 10.15], [0.745, 1.706, 9.476], [0.635, 10.325, 12.294], [5.944, 7.46, 7.908], [6.15, 8.318, 6.528], [2.481, 2.296, 17.05], [9.072, 6.791, 11.485], [0.243, 7.369, 9.077], [3.042, 0.576, 9.233], [8.635, 5.38, 7.644], [1.447, 2.0, 5.775], [6.744, 9.627, 10.237], [7.092, 7.29, 14.037], [5.336, 9.188, 10.922], [9.282, 3.919, 11.618], [1.396, 2.725, 10.6], [1.71, 0.561, 5.054], [4.865, 2.403, 10.277], [4.506, 0.023, 11.358], [3.375, 7.465, 6.012], [9.518, 6.581, 5.434], [6.358, 6.866, 12.66], [7.717, 8.217, 6.108], [4.072, 5.817, 9.397], [3.365, 7.484, 7.637], [2.111, 4.739, 6.157], [10.435, 9.356, 11.231], [8.258, 4.146, 8.619], [6.875, 0.624, 7.168], [3.033, 4.495, 7.453], [9.944, 7.774, 7.722], [7.477, 6.795, 11.454], [2.565, 1.912, 11.412], [5.924, 9.937, 6.621], [8.842, 2.826, 7.867], [9.224, 10.263, 10.548], [4.935, 7.755, 5.557], [0.576, 4.932, 6.656], [10.242, 9.147, 5.528], [1.444, 6.285, 8.923], [7.913, 0.104, 9.674], [6.228, 2.474, 9.418], [5.98, 1.523, 8.161], [9.578, 6.709, 9.968], [3.699, 1.974, 16.011], [0.268, 3.194, 11.652], [5.487, 5.574, 12.748], [1.67, 0.915, 8.384], [10.326, 1.927, 5.897], [8.086, 10.448, 8.014], [2.123, 3.986, 9.899], [4.573, 3.357, 15.925], [6.491, 8.787, 16.356], [8.731, 10.239, 15.559], [1.438, 4.68, 23.942], [9.007, 6.949, 18.724], [8.444, 6.125, 22.411], [10.09, 4.98, 18.278], [0.091, 8.191, 18.969], [7.258, 6.904, 16.028], [3.002, 1.532, 14.536], [1.29, 0.306, 20.286], [6.687, 2.289, 21.936], [9.985, 4.094, 20.139], [1.432, 2.236, 23.879], [7.3, 5.709, 17.875], [3.187, 3.532, 23.518], [5.405, 5.993, 16.09], [6.688, 3.539, 23.522], [1.777, 5.99, 20.333], [4.942, 9.93, 23.938], [3.191, 4.255, 20.117], [10.185, 7.532, 21.921], [1.41, 4.064, 17.417], [10.289, 3.0, 16.659], [2.808, 8.268, 18.098], [10.082, 9.963, 19.756], [3.284, 7.411, 19.752], [6.692, 10.259, 22.125], [8.444, 9.937, 23.936], [6.565, 2.209, 19.572], [3.192, 5.003, 22.126], [8.058, 8.541, 19.43], [6.53, 9.651, 19.99], [10.188, 10.258, 22.114], [8.117, 1.976, 16.311], [3.186, 2.282, 21.93], [1.375, 3.454, 19.567], [4.942, 0.874, 22.416], [10.192, 8.786, 23.504], [1.439, 0.87, 22.403], [10.18, 2.286, 21.924], [8.765, 5.737, 20.355], [4.827, 3.306, 19.525], [6.527, 3.212, 17.74], [8.44, 2.244, 23.888], [4.942, 6.121, 22.415], [1.026, 10.286, 15.815], [3.193, 8.784, 23.508], [6.702, 7.537, 21.929], [3.195, 7.53, 21.926], [3.194, 10.255, 22.118], [4.936, 4.682, 23.946], [8.12, 4.792, 15.485], [4.559, 5.91, 20.2], [1.441, 7.489, 23.874], [4.796, 8.757, 19.87], [8.392, 3.89, 17.253], [6.784, 0.297, 16.288], [8.451, 7.493, 23.886], [6.691, 5.01, 22.132], [8.495, 3.076, 19.397], [8.439, 0.878, 22.41], [1.441, 6.116, 22.407], [5.153, 4.673, 17.481], [4.934, 2.239, 23.892], [3.205, 4.937, 18.138], [4.947, 7.49, 23.884], [8.441, 4.687, 23.943], [10.19, 5.004, 22.122], [5.216, 0.84, 20.378], [6.697, 8.787, 23.514], [10.187, 3.533, 23.514], [1.442, 9.93, 23.929], [4.574, 0.691, 16.503], [9.901, 1.016, 16.259], [10.495, 1.558, 14.353], [6.345, 0.609, 14.379], [2.485, 9.2, 14.007], [4.813, 9.108, 14.56], [8.334, 3.162, 12.634], [3.281, 0.21, 18.771], [1.07, 7.813, 16.553], [10.076, 0.442, 18.028], [8.429, 0.686, 13.2], [8.317, 0.529, 20.383], [5.552, 8.314, 12.263], [1.609, 0.28, 14.091], [10.314, 4.156, 14.437], [9.699, 8.164, 12.102], [1.291, 5.299, 15.949], [9.114, 7.288, 16.733], [6.236, 3.817, 14.098]]}, "structure_after_r2SCAN": {"cell_angstrom": [10.5, 10.5, 29.0], "elements": "Si O Si O O O O O O Si O O O O Si Si O Si O Si O O O O Si O Si Si O O Si O O Si Si Si O O O Si O Si O O O Si Si Si Si O O O O O O O O O O O Si Si O O Si O O Si O O O O O O O Hf Hf O O Hf O O O Hf O O Hf O Hf O O Hf O Hf O O Hf Hf O O Hf O O Hf O O O O Hf Hf Hf O O O O O Hf O Hf O O O O O O O O Hf Hf O O O Hf Hf Hf O O O O O O Hf Hf O O Nb O O O Sr O Sr Sr O Sr O O Nb Sr O O O Sr", "tags": "0001010000110101000111100111100111110110010100100001100100011101111000111121211111212121212121111122121121212222111221222221121112212212122212221111111111111111111", "positions_angstrom": [[9.522, 5.212, 6.276], [1.116, 10.161, 7.487], [8.882, 2.516, 6.269], [0.76, 8.705, 9.956], [2.77, 6.05, 5.444], [8.92, 4.166, 10.07], [8.828, 3.955, 5.492], [6.67, 3.954, 8.842], [2.35, 8.626, 5.562], [1.227, 9.735, 5.897], [6.741, 0.601, 18.35], [9.594, 5.461, 12.245], [7.623, 1.512, 6.002], [4.445, 8.351, 9.862], [9.323, 7.994, 6.216], [2.651, 5.165, 8.917], [2.025, 3.406, 5.181], [4.542, 7.228, 8.727], [2.175, 1.933, 7.232], [3.758, 1.225, 10.54], [7.464, 1.626, 10.143], [0.74, 1.707, 9.465], [0.621, 10.405, 12.247], [5.944, 7.46, 7.908], [6.15, 8.318, 6.528], [2.539, 2.354, 17.023], [9.109, 6.829, 11.481], [0.266, 7.392, 9.076], [3.047, 0.587, 9.221], [8.635, 5.38, 7.644], [1.447, 2.0, 5.775], [6.696, 9.634, 10.174], [7.168, 7.365, 13.984], [5.316, 9.196, 10.904], [9.28, 3.946, 11.616], [1.385, 2.731, 10.591], [1.71, 0.561, 5.054], [4.861, 2.41, 10.263], [4.495, 0.032, 11.344], [3.375, 7.465, 6.012], [9.518, 6.581, 5.434], [6.414, 6.922, 12.63], [7.717, 8.217, 6.108], [4.082, 5.812, 9.385], [3.365, 7.484, 7.637], [2.111, 4.739, 6.157], [10.458, 9.381, 11.225], [8.258, 4.146, 8.619], [6.875, 0.624, 7.168], [3.033, 4.495, 7.453], [9.944, 7.774, 7.722], [7.52, 6.912, 11.405], [2.56, 1.925, 11.4], [5.924, 9.937, 6.621], [8.842, 2.826, 7.867], [9.193, 10.218, 10.544], [4.935, 7.755, 5.557], [0.576, 4.932, 6.656], [10.242, 9.147, 5.528], [1.465, 6.306, 8.903], [7.898, 0.093, 9.673], [6.232, 2.472, 9.421], [5.98, 1.523, 8.161], [9.626, 6.712, 9.97], [3.767, 2.055, 15.987], [0.267, 3.222, 11.634], [5.59, 5.6, 12.686], [1.67, 0.915, 8.384], [10.326, 1.927, 5.897], [8.086, 10.448, 8.014], [2.113, 3.987, 9.878], [4.629, 3.437, 15.932], [6.567, 8.886, 16.292], [8.82, 10.344, 15.538], [1.542, 4.87, 23.887], [9.095, 7.11, 18.687], [8.548, 6.316, 22.356], [10.202, 5.118, 18.229], [0.192, 8.331, 18.926], [7.344, 7.001, 15.99], [3.09, 1.626, 14.507], [1.389, 0.443, 20.227], [6.79, 2.48, 21.881], [10.096, 4.266, 20.104], [1.536, 2.427, 23.824], [7.393, 5.828, 17.839], [3.291, 3.723, 23.463], [5.542, 6.01, 16.008], [6.792, 3.73, 23.467], [1.881, 6.15, 20.281], [5.045, 10.121, 23.883], [3.311, 4.394, 20.086], [10.289, 7.722, 21.866], [1.514, 4.164, 17.397], [10.387, 3.11, 16.628], [2.914, 8.412, 18.036], [10.177, 10.105, 19.722], [3.378, 7.561, 19.699], [6.795, 10.45, 22.07], [8.548, 10.128, 23.881], [6.7, 2.335, 19.513], [3.295, 5.194, 22.071], [8.161, 8.704, 19.386], [6.622, 9.789, 19.978], [10.292, 10.449, 22.06], [8.234, 2.084, 16.252], [3.29, 2.473, 21.875], [1.483, 3.612, 19.548], [5.046, 1.064, 22.361], [10.295, 8.976, 23.449], [1.543, 1.061, 22.348], [10.284, 2.476, 21.869], [8.861, 5.903, 20.305], [4.977, 3.488, 19.491], [6.645, 3.303, 17.67], [8.544, 2.434, 23.833], [5.046, 6.312, 22.36], [1.106, 10.346, 15.712], [3.297, 8.975, 23.453], [6.806, 7.728, 21.874], [3.299, 7.721, 21.871], [3.297, 10.446, 22.063], [5.039, 4.873, 23.891], [8.262, 4.912, 15.454], [4.663, 6.074, 20.131], [1.545, 7.68, 23.819], [4.885, 8.915, 19.831], [8.51, 4.014, 17.224], [6.877, 0.394, 16.269], [8.555, 7.684, 23.832], [6.794, 5.2, 22.078], [8.606, 3.25, 19.352], [8.543, 1.068, 22.355], [1.544, 6.307, 22.352], [5.268, 4.766, 17.479], [5.038, 2.43, 23.837], [3.308, 5.026, 18.1], [5.05, 7.68, 23.83], [8.544, 4.878, 23.888], [10.294, 5.194, 22.067], [5.329, 0.999, 20.322], [6.8, 8.978, 23.459], [10.291, 3.724, 23.459], [1.546, 10.121, 23.874], [4.653, 0.778, 16.477], [10.004, 1.131, 16.211], [10.584, 1.674, 14.307], [6.414, 0.71, 14.358], [2.586, 9.334, 13.828], [4.877, 9.244, 14.527], [8.326, 3.19, 12.616], [3.385, 0.33, 18.737], [1.139, 7.904, 16.539], [10.197, 0.548, 17.971], [8.502, 0.777, 13.201], [8.405, 0.713, 20.323], [5.55, 8.338, 12.245], [1.69, 0.383, 14.025], [10.44, 4.266, 14.418], [9.795, 8.164, 12.11], [1.402, 5.386, 15.923], [9.192, 7.419, 16.689], [6.316, 3.914, 14.16]]}, "run_times": ["melt and quench of 2 cells with the learned potential PET-MAD, 64 runs (163 atoms): 3,030 to 8,620 s each on 4 vCPUs (AMD EPYC, Intel Xeon).", "r²SCAN relaxation, 128 runs (163 atoms): 146 to 1,236 s each on 16 vCPUs (AMD EPYC, Intel Xeon).", "HSE06 single point, 4 runs (163 atoms): 432 to 804 s each on 16 vCPUs (AMD EPYC)."]}